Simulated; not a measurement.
{"formula": "Sr3Al4Ge2", "space_group": "P-62m", "property": "relaxed structure and formation energy", "method": {"name": "r²SCAN", "program": "dft", "known_error": "On alloys and other crystals with few anions or none in our tests, it missed measured formation enthalpies by 0.05 eV per atom and volumes by 1.5% on average. Its competing phases and elements may have used any of our builds. Put on one zero, their energies agreed within 0.13 meV per atom in nine of ten, but about one magnetic run in fifty ended in another state."}, "notes": ["A learned potential took the relaxation's first steps, and DFT finished it. No distortion of lower symmetry was looked for, except any that an order of spins or orbitals brings, so the crystal may be unstable against one.", "The hull is built from a list of measured and predicted phases of these elements, in the same method. Most of those were relaxed by a learned potential and then loosely by DFT, which in a few left the potential's cell as it was.", "The states at the Fermi level are averaged over about 0.1 eV.", "A label such as Al1 counts that element's sites, in the structure's order.", "The formation energy is relative to fcc Sr (ferromagnetic in r²SCAN, unlike the real metal; the moments lower that metal by about 8 meV per Sr atom), fcc Al and diamond Ge.", "Our list of phases has no other structure of this formula, so none was compared."], "structure": {"cell": {"a": 7.282, "c": 4.711}, "sites": [["Sr", "3f", 0.4273, 0, 0], ["Al", "1a", 0, 0, 0], ["Al", "3g", 0.7686, 0, 0.5], ["Ge", "2d", "1/3", "2/3", 0.5]], "relaxed_in": "r²SCAN", "before_relaxation": {"source": "a calculated one from the Alexandria database", "space_group": "P-62m", "cell": {"a": 7.367, "c": 4.662}, "sites": [["Sr", "3f", 0.4226, 0, 0], ["Al", "1a", 0, 0, 0], ["Al", "3g", 0.7649, 0, 0.5], ["Ge", "2d", "1/3", "2/3", 0.5]]}}, "values": {"formation_energy_eV_per_atom": -0.398, "energy_above_hull_meV_per_atom": 94, "cohesive_energy_eV_per_atom": 3.46, "band_gap_eV": 0.0, "states_at_fermi_level_per_eV_per_atom": 0.36, "unenhanced_sommerfeld_coefficient_mJ_per_K2_per_mol_of_atoms": 0.84, "density_g_per_cm3": 3.96, "volume_Å3_per_atom": 24.04, "magnetic_order": "none", "dimensions_of_bonding": 3, "is_polar": false, "nearest_neighbours_Å": {"Al–Ge": 2.87, "Al–Al": 2.9, "Sr–Al": 3.11}, "neighbours": {"Sr": "7 Al (1 at 3.11, 2 at 3.42 and 4 at 3.58 Å), 4 Ge at 3.20 Å and 4 Sr at 3.75 Å", "Al1": "6 Al at 2.90 Å and 3 Sr at 3.11 Å", "Al2": "2 Ge at 2.87 Å, 4 Al (2 at 2.90 and 2 at 2.92 Å) and 6 Sr (2 at 3.42 and 4 at 3.58 Å)", "Ge": "3 Al at 2.87 Å and 6 Sr at 3.20 Å"}, "lowest_mixture_of_other_formulas": [{"formula": "Sr3Al2Ge2", "space_group": "Immm", "share_of_atoms": 0.389, "formation_energy_eV_per_atom": -0.602, "structure_is_from": "the Materials Project"}, {"formula": "SrAlGe", "space_group": "P-6m2", "share_of_atoms": 0.333, "formation_energy_eV_per_atom": -0.557, "structure_is_from": "the Materials Project"}, {"formula": "SrAl4", "space_group": "I4/mmm", "share_of_atoms": 0.278, "formation_energy_eV_per_atom": -0.26, "structure_is_from": "the Materials Project"}], "energy_above_that_mixture_meV_per_atom": 94}, "notes_on_the_results": {"notes": ["No moments survive from a start with parallel spins."]}, "run_times": {"relaxation_and_ground_state": ["The learned potential PET-MAD, first guess at the structure, which DFT may not use (9 atoms): 17 s on 4 vCPUs (AMD EPYC).", "r²SCAN single point, 4 runs (9 atoms): from 9 s (200 k-points, light settings) to 16 s (200 k-points, spin-polarised, light settings) on 4 vCPUs (AMD EPYC), summing to 53 s.", "r²SCAN relaxation (9 atoms, 200 k-points, 6 steps): 19 s on 4 vCPUs (AMD EPYC).", "r²SCAN relaxation (9 atoms, 539 k-points, 7 steps): 17 s on 16 vCPUs (AMD EPYC).", "r²SCAN single point with band energies (9 atoms, 324 k-points, bands at 108 k-points): 8 s on 16 vCPUs (AMD EPYC).", "Together these used 13 vCPU-minutes."]}}